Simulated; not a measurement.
{"formula": "LiAl", "space_group": "Fd-3m", "property": "an error bar on a formation energy", "method": {"name": "BEEF-vdW's ensemble, starting from the crystal as relaxed in r²SCAN", "program": "VASP 6.6.1", "settings": {"compare": "elements"}, "run_in": "BEEF-vdW", "as_run": ["Energies in BEEF-vdW, by VASP. Each spread is one standard deviation over its ensemble of functionals, with the structures and densities held.", "The crystal was relaxed again in BEEF-vdW, and its volume fell by 0.6%."], "by_quantity": ["formation energy: BEEF-vdW, with its ensemble's spread"], "in_general": "The crystal, its elements and competing phases are relaxed in BEEF-vdW, which has an ensemble of variants (Wellendorff et al., 2012). All variants are GGAs with the same dispersion, so their spread misses shared errors. Of our 124 nonmagnetic compounds, 65% had a measured enthalpy within one spread. BEEF-vdW's formation enthalpies averaged 0.18 eV per atom too shallow for insulators, 0.12 for carbides, nitrides and borides, and about right for intermetallics. VASP gives the energies, their parts, forces and stresses, and ASE makes the ensemble's members from the parts. Our own scripts step the structures to their minima, take differences between phases, and work out the members' spread and shares."}, "notes": ["Energies in BEEF-vdW, by VASP. Each spread is one standard deviation over its ensemble of functionals, with the structures and densities held.", "It wasn't set against any competing phase."], "structure": {"origin_choice": 2, "cell": {"a": 6.343}, "sites": [["Li", "8a", 0.125, 0.125, 0.125], ["Al", "8b", 0.375, 0.375, 0.375]], "relaxed_in": "r²SCAN", "starting_structure": "a calculated one from the Materials Project"}, "values": {"formation_energy_in_BEEF-vdW_in_eV_per_atom": -0.175, "spread_of_the_formation_energy_over_BEEF-vdW's_ensemble_in_eV_per_atom": 0.121}, "notes_on_the_results": {"notes": ["The crystal was relaxed again in BEEF-vdW, and its volume fell by 0.6%.", "Formation energy: −0.175 eV per atom, with a spread of 0.121, from bcc Li (space group Im-3m) and fcc Al (space group Fm-3m)."], "on_the_method": {"uncertainty_of_the_calculation": {"formation energy": "0.12 eV per atom"}}}, "run_times": {"this_calculation": ["VASP, BEEF-vdW single point (4 atoms, 4×4×4 k-mesh, light settings): 7 s on 16 vCPUs (Intel Xeon).", "The learned potential PET-OMat, finite-difference Hessian to precondition DFT's relaxation, 2 runs (4 atoms): 12 to 15 s each on 4 vCPUs (AMD EPYC).", "VASP, BEEF-vdW relaxation, 2 runs (4 atoms, 3 steps): 24 s (7×7×7 k-mesh) and 39 s (12×12×12 k-mesh) on 16 vCPUs (Intel Xeon).", "VASP, BEEF-vdW single point with its error ensemble, 3 runs: from 11 s (1 atom, 18×18×18 k-mesh) to 22 s (4 atoms, 12×12×12 k-mesh) on 16 vCPUs (AMD EPYC), summing to 49 s.", "Together these used 34 vCPU-minutes."]}}